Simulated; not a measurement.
{"formula": "La2IrSn", "space_group": "Cmcm", "property": "Mössbauer parameters", "of": {"nucleus": "119Sn"}, "method": {"name": "r²SCAN", "program": "dft", "known_error": "In our tests its isomer shifts missed 27 measured ones by 0.12 mm/s on average, and its splittings were typically a quarter off, and too large for tin(II)."}, "notes": ["The parameters are for atoms at rest. Velocities are for the γ ray of 23.87 keV. The splitting has the sign of eQVzz, for the excited level's tabulated quadrupole moment Q of −132 mb (Stone, IAEA, INDC(NDS)-0833, 2021).", "The isomer shift is against CaSnO₃ or SnO₂, from the density at the nucleus by a straight line that is fitted to the measured shifts of 27 sites. How well it ranks similar crystals hasn't been tested.", "Spin–orbit coupling is left out, which can move the gradients at and beside Ir and Sn. In our tests it moved some heavy elements' by next to nothing, and Bi's in Bi₂Se₃ by over half.", "Where the asymmetry is near 1, the signs and Vzz's axis say little."], "values": {"sites": {"Sn": {"isomer_shift_mm_per_s": 2.07, "quadrupole_splitting_mm_per_s": 1.33, "Vzz_1e21_V_per_m2": -14.4, "asymmetry": 0.85, "Vzz_axis": "along b (towards a neighbouring Ir)"}}}, "structure": {"cell": {"a": 4.137, "b": 15.094, "c": 7.392}, "sites": [["La", "8f", 0, 0.1408, 0.0002], ["Ir", "4c", 0, 0.3129, 0.25], ["Sn", "4c", 0, 0.4998, 0.25]], "relaxed_in": "r²SCAN", "starting_structure": "a calculated one from the Alexandria database"}, "ground_state": {"method": "r²SCAN", "program": "dft", "energy_above_hull_meV_per_atom": 59, "magnetic_order": "none"}, "notes_on_the_results": {"notes": ["By Löwdin's projections, Sn's valence shell holds 1.47 s and 2.83 p electrons, of which the p orbital along the axis of Vzz holds 1.03 electrons, and the two across it 0.90 each on average. These counts move charge from anions to cations, so they compare only between sites with like neighbours, and to about 0.03 electron. In our tests an imbalance of under 0.2 electron followed the gradient poorly. In a few test crystals an s electron was worth about +3.6 mm/s of shift, and a p electron −0.4."]}, "run_times": {"this_property": ["r²SCAN single point with electric field gradients, 2 runs (8 atoms): 15 s (900 k-points) and 22 s (1,764 k-points) on 16 vCPUs (AMD EPYC).", "r²SCAN single point (8 atoms, 384 k-points): 30 s on 4 vCPUs (AMD EPYC).", "Together these used 12 vCPU-minutes."]}}